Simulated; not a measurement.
{"formula": "Cs2KFe(CN)6", "space_group": "P2_1/c", "property": "a calculation that gave no result", "of": {"calculation": "magnetocrystalline anisotropy", "settings": {"functional": "r2SCAN", "self-consistent": false}}, "method": {"name": "magnetocrystalline anisotropy, for the crystal as relaxed in r²SCAN", "program": "dft"}, "notes": ["The remaining notes are on the crystal's structure and ground state.", "r²SCAN can choose the wrong magnetic order, or give one to a crystal that really has none."], "caution": "The crystal's structure or ground state is in some doubt; see the notes after the results.", "structure": {"cell": {"a": 7.738, "b": 8.145, "c": 13.325, "beta": 124.08}, "sites": [["Cs", "4e", 0.224, 0.0669, 0.7478], ["K", "2a", 0, 0, 0], ["Fe", "2d", 0.5, 0, 0.5], ["C", "4e", 0.2652, 0.1288, 0.4646], ["C", "4e", 0.3286, 0.6915, 0.9587], ["C", "4e", 0.411, 0.0284, 0.3352], ["N", "4e", 0.1212, 0.2069, 0.4417], ["N", "4e", 0.2228, 0.6928, 0.4315], ["N", "4e", 0.3581, 0.0474, 0.2351]], "relaxed_in": "r²SCAN", "starting_structure": "a measured one from the Crystallography Open Database"}, "ground_state": {"method": "r²SCAN", "program": "dft", "energy_above_hull_meV_per_atom": 93, "magnetic_order": "ferromagnetic", "kind_of_order_is_decided_in_this_method": false}, "notes_on_the_results": {"notes": ["The anisotropy is not settled, since second variation comes out unstable, and self-consistent runs alone aren't made for an order of so low a symmetry. The finest k-mesh has 24 points, with a smearing of 0.05 eV. An unstable response may be the method's fault, or the calculated collinear order may be no minimum.", "The remaining notes are on the crystal's structure and ground state.", "The magnetic order is undecided, since the lowest states are too close to rank with confidence. The spins lie 7.7 Å or more apart and hardly couple, so they would be paramagnetic at all but the lowest temperatures.", "Without a U, the gap in r²SCAN of a compound with moments on an open d shell can be several times too narrow."]}, "run_times": {"this_calculation": ["r²SCAN single point with force-theorem magnetic anisotropy, stopped by an error, 3 runs (32 atoms, 24 k-points, spin-polarised): 2.1 to 3.6 min each on 16 vCPUs (AMD EPYC), summing to 8.3 min.", "r²SCAN single point (32 atoms, 24 k-points, spin-polarised): 48 s on 16 vCPUs (AMD EPYC).", "pymatgen, Ewald sums of magnetic dipoles: 1 s on 4 vCPUs (Intel Xeon).", "Together these used 2.4 vCPU-hours."]}}